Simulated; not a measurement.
{"material": "amorphous Sb₁₉Ge₁₂Se₄₁Te₂₈", "nominal_atomic_percent": {"Ge": 12.0, "Sb": 19.0, "Se": 41.0, "Te": 28.0}, "how_its_cells_were_made": "A learned potential (a NEP) cooled 6 melts of about 100 atoms (starting temperature 1200 K) at 0.7 K/ps, under 0.3 GPa, and another, PET-MAD, annealed them. VASP, in r²SCAN+rVV10 without spin, then relaxed each glass's atoms and volume at 0 K. The melts were cooled under a load, which was chosen to bring six trial glasses near their measured densities. So fast a quench leaves more disorder than a real glass has, and the composition may really crystallise or unmix.", "cell": "Number 5 of 6. One cell's values scatter about the glass's.", "atoms_in_the_cell": {"Ge": 12, "Sb": 18, "Se": 40, "Te": 27}, "structure": {"method": "A learned potential's quench, last relaxed in r²SCAN+rVV10 by our DFT code.", "cubic_cell_side_angstrom": 14.769, "positions_angstrom": {"Ge": [[0.33, 6.43, 8.4], [14.66, 12.73, 2.4], [11.9, 7.33, 9.8], [10.26, 5.74, 6.81], [13.64, 9.79, 7.83], [12.97, 0.89, 11.78], [5.44, 1.24, 8.65], [5.8, 5.59, 0.11], [5.74, 9.51, 5.53], [5.45, 8.52, 9.83], [11.01, 3.95, 3.97], [14.14, 4.5, 1.69]], "Sb": [[4.3, 0.93, 11.96], [3.84, 7.77, 12.82], [4.15, 14.7, 5.25], [11.21, 7.78, 0.6], [1.9, 2.83, 14.38], [7.15, 4.1, 12.16], [3.02, 12.05, 13.9], [11.09, 13.48, 9.28], [3.46, 10.39, 3.02], [5.14, 13.39, 1.45], [3.98, 6.58, 4.13], [8.99, 0.04, 2.16], [14.28, 12.8, 5.97], [2.48, 9.15, 7.46], [0.69, 14.41, 9.72], [0.26, 8.35, 0.44], [10.78, 2.13, 7.22], [10.0, 11.32, 1.32]], "Se": [[0.75, 11.29, 8.12], [5.48, 11.43, 14.56], [5.94, 9.08, 12.08], [12.22, 4.91, 5.76], [7.96, 5.92, 13.91], [3.97, 11.16, 5.47], [9.68, 5.64, 2.94], [4.46, 6.29, 9.86], [9.68, 2.2, 4.83], [14.37, 7.85, 6.58], [2.12, 8.26, 3.6], [13.99, 11.66, 0.39], [0.9, 0.48, 14.6], [13.78, 13.43, 11.53], [4.87, 13.93, 7.64], [4.66, 4.55, 13.1], [3.5, 2.13, 9.75], [4.14, 2.52, 5.71], [10.86, 7.83, 7.71], [5.91, 9.04, 3.22], [11.88, 12.6, 14.66], [13.3, 5.44, 9.66], [10.48, 13.09, 3.69], [2.08, 9.8, 13.03], [4.82, 7.47, 6.49], [9.39, 4.15, 8.34], [12.97, 8.54, 13.64], [1.59, 3.73, 2.06], [4.17, 10.33, 9.05], [10.26, 6.99, 11.49], [4.68, 7.64, 0.54], [1.59, 0.14, 5.43], [10.94, 1.03, 10.59], [12.66, 2.88, 2.66], [6.64, 5.31, 9.89], [1.19, 6.31, 13.91], [13.13, 9.35, 10.12], [0.66, 11.02, 3.78], [11.46, 9.52, 2.5], [1.73, 7.86, 9.66]], "Te": [[8.99, 9.48, 14.05], [8.38, 6.26, 5.07], [14.07, 4.38, 13.82], [6.37, 2.88, 6.87], [10.41, 10.19, 11.77], [12.56, 1.67, 14.26], [7.6, 10.45, 7.08], [13.47, 0.23, 7.71], [12.79, 14.2, 3.56], [7.75, 8.22, 8.65], [10.32, 4.31, 11.54], [1.21, 0.26, 2.61], [4.42, 2.08, 1.62], [8.76, 12.07, 10.59], [11.88, 11.14, 6.54], [10.3, 3.44, 14.18], [1.49, 5.25, 4.99], [9.09, 14.68, 7.64], [6.87, 0.68, 10.74], [7.15, 13.02, 3.34], [6.17, 4.08, 2.22], [1.65, 4.36, 7.53], [6.59, 0.63, 0.03], [0.27, 2.19, 10.88], [13.55, 6.86, 2.52], [3.52, 13.05, 11.31], [9.02, 13.87, 14.23]]}}, "density": {"method": "The volume that VASP's r²SCAN+rVV10 gave after the learned potential's quench.", "known_error": "It was about 4% under the measured density in 32 chalcogenide glasses and films.", "g_per_cm3": 4.98}, "thermal_conductivity": {"method": "Calculated by the harmonic theory of Allen and Feldman, in r²SCAN+rVV10 without spin, by our plane-wave PAW DFT code. That relaxed the cell's atoms again at its volume, to 0.003 eV/Å, and found its force constants by perturbation theory, at 300 eV and Γ. They were interpolated to 4×4×4 wavevectors, with the long-ranged forces of the Born charges. A mode's diffusivity sums its couplings to the others by the heat flux, and we gave that sum's delta function a Gaussian's standard deviation of 0.34 meV, which is four spacings of the lower half of the modes. The modes have Bose–Einstein statistics, and the structure is frozen at every temperature. Anharmonicity, the long free paths of sound waves, any electrons' heat and a film's interfaces are left out.", "known_error": "It usually reads low, and it failed its check on changes. For about 35 chalcogenide glasses and films at room temperature, it gave a median of about 0.75 of the measured value, and 0.6 to 1.15 for eight in ten. Most bulk selenides read about 0.7, as did Ge₂Sb₂Te₅, the best-measured film, while one laboratory's films and two Te-rich glasses mostly read high. It followed the changes among bulk Ge–Ga–Se glasses, but among like tellurides it did worse than assuming none. Other temperatures are unchecked, and many such glasses soften or crystallise below 600 K.", "at_300_k_w_per_m_k": 0.122, "along_x_y_and_z_at_300_k_w_per_m_k": [0.124, 0.125, 0.117], "by_temperature_w_per_m_k": {"100 K": 0.114, "150 K": 0.119, "200 K": 0.12, "250 K": 0.121, "300 K": 0.122, "400 K": 0.123, "500 K": 0.123, "600 K": 0.123}}, "dielectric_response": {"method": "Perturbation theory in r²SCAN+rVV10 by our DFT code, on one shifted k-point, with the ions' part from the harmonic modes at Γ. One soft mode can dominate that part in a cell.", "known_error": "These weren't checked against measurements, and defect levels in a quenched cell's gap can inflate them. In 99 chalcogenide cells the electronic constant was a median 6% above that of a method in VASP, and the static one 9%. In this cell, the program warned that the k-points may be too few for this response.", "electronic_dielectric_constant": 10.5, "static_dielectric_constant": 24.4, "mean_born_charges_e": {"Ge": 2.33, "Sb": 3.0, "Se": -1.63, "Te": -0.62}}, "run_times": ["r²SCAN+rVV10 relaxation, perturbation theory with a field and Allen–Feldman sums in our DFT code (97 atoms): 1,047 s on 16 vCPUs (AMD EPYC)."]}